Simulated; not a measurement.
{"formula": "Na2AgMnCl5", "space_group": "Cmc2_1", "property": "Bader charges", "method": {"name": "r²SCAN+U (U = 1.7 eV on Mn), with Bader's analysis of the density", "program": "our DFT code", "known_error": "In our tests on over 100 crystals, our DFT code's and VASP's mean charges of an element differed by 0.01 e in the median, and by about 0.3 e at most, in perchlorates, where our DFT code's match a calculation with all the electrons."}, "notes": ["Sites are numbered by element in the order of the structure's list, and are given only where an element's atoms differ by 0.05 e or more.", "A Bader charge is not an oxidation state: in a salt it's usually smaller, and in an alloy it also counts how the atoms share the space.", "Our own script averages the atoms' charges, and gives any maximum of the density on a bond between two like atoms of a non-metal or metalloid to those atoms.", "The remaining notes are on the crystal's structure and ground state.", "In our tests on five chlorides and bromides, the gap in r²SCAN with a U was up to 1.5 eV too narrow.", "r²SCAN+U can choose the wrong magnetic order, or give one to a crystal that really has none."], "values": {"mean_charges_e": {"Na": 0.89, "Ag": 0.6, "Mn": 1.45, "Cl": -0.77}, "charges_of_unlike_sites_e": {"Cl1": -0.71, "Cl2": -0.81, "Cl3": -0.76, "Cl4": -0.78, "Cl5": -0.78}, "mean_basin_volumes_Å3": {"Na": 9.9, "Ag": 22.4, "Mn": 11.5, "Cl": 31.4}}, "structure": {"cell": {"a": 3.831, "b": 16.116, "c": 13.787}, "sites": [["Na", "4a", 0, 0.0678, 0], ["Na", "4a", 0, 0.1427, 0.3907], ["Ag", "4a", 0, 0.4466, 0.2228], ["Mn", "4a", 0, 0.2456, 0.6244], ["Cl", "4a", 0, 0.0922, 0.5979], ["Cl", "4a", 0, 0.2472, 0.9895], ["Cl", "4a", 0, 0.269, 0.2481], ["Cl", "4a", 0, 0.3958, 0.6347], ["Cl", "4a", 0, 0.4867, 0.8865]], "relaxed_in": "r²SCAN+U (U = 1.7 eV on Mn)", "starting_structure": "a calculated one from the Alexandria database"}, "ground_state": {"method": "r²SCAN+U", "program": "our DFT code", "energy_above_hull_meV_per_atom": 37, "magnetic_order": "antiferromagnetic"}, "run_times": {"this_property": ["Our DFT code, r²SCAN+U single point with Bader charges (36 atoms, 72 k-points, spin-polarised): 4.5 min on 16 vCPUs (Intel Xeon)."]}}